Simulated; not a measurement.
{"formula": "CsCe2AgS5", "space_group": "I4/mcm", "property": "refractive index and optical absorption", "method": {"name": "r²SCAN+rVV10 by independent particles, moved to HSE06's gap, without excitons, local fields, phonons or spin–orbit coupling", "program": "dft", "known_error": "In our tests on 54 crystals with direct gaps over 1.2 eV, it missed the refractive index measured below the gap by 3% on average, while Abbe numbers were about a quarter too high, and absorption near the edge was often only half the measured."}, "notes": ["The onsets share the error of HSE06's gap. In our three tests on gaps that end in an empty f level, HSE06 without spin–orbit coupling lay 0 to 1.1 eV above the measured optical gap.", "The remaining notes are on the crystal's structure and ground state.", "r²SCAN leaves the 4f electron of trivalent Ce at the Fermi level, which can make an insulator a metal. A partly filled 4f shell has several states in r²SCAN, and a calculation can end in one that is up to 0.1 eV per atom above the lowest.", "r²SCAN+rVV10 puts Cu's and Ag's filled d levels too high, so such a compound's gap is typically 0.6 to 1.1 eV too narrow, and can close."], "caution": "Some of these results are doubtful; see the notes after them.", "structure": {"cell": {"a": 7.765, "c": 14.637}, "sites": [["Cs", "4a", 0, 0, 0.25], ["Ag", "4b", 0, 0.5, 0.25], ["Ce", "8h", 0.1657, 0.6657, 0], ["S", "4c", 0, 0, 0], ["S", "16l", 0.1438, 0.6438, 0.3839]], "relaxed_in": "r²SCAN+rVV10", "starting_structure": "a calculated one from the Alexandria database"}, "values": {"refractive_index_at_long_wavelengths": 3.24, "electronic_permittivity": 10.5, "refractive_index_at_589_nm": 2.83, "refractive_index_at_589_nm_by_polarisation": {"across c": 2.91, "along c": 2.7}, "birefringence_at_long_wavelengths": 0.338, "birefringence_at_589_nm": 0.211, "abbe_number": null, "onset_of_direct_absorption_at_1_per_μm_eV": 1.2, "onset_above_band_gap_eV": 0.12, "onset_of_direct_absorption_at_10_per_μm_eV": 1.39, "direct_absorption_at_589_nm_per_μm": 39, "efficiency_of_an_ideal_solar_cell_0.5_μm_thick_by_direct_absorption_percent": 29.0}, "ground_state": {"method": "r²SCAN+rVV10", "program": "dft", "energy_above_hull_meV_per_atom": 66, "magnetic_order": "none"}, "notes_on_the_results": {"notes": ["Every transition is moved up by 0.70 eV, which makes the least direct gap 1.17 eV, as in HSE06. The band gap in HSE06 is 1.08 eV, and without phonons nothing is absorbed between the two.", "The transition across r²SCAN+rVV10's least direct gap, at Γ, is weak: its Kane energy 2|p|²/m is 0.08 eV, as a mean over polarisations (0.12 across c and 0.00 along c). That is summed over the 2 transitions within about 0.03 eV of the lowest. No transition at that point up to 3.0 eV higher has a mean Kane energy of 1 eV.", "The polarisations' onsets lie close together: their spread, from where one reaches 1 per μm to where all do, is 0.04 eV.", "Up to 8 eV, the mean ε₂, smoothed by 0.1 eV, has peaks of 12 at 1.7 eV and 7.4 at 7.2 eV.", "Light of 589 nm lies above the direct gap, so the index there is the real part of a complex one, which we haven't tested and which can change fast with the wavelength. The mean index doesn't rise from 656 nm to 486, where it is 3.37 and 2.55, so it has no Abbe number.", "Sunlight (AM1.5G) offers 44.6 mA/cm² above the band gap of 1.08 eV, of which a film 500 nm thick on a mirror, with no reflection at its front, absorbs 40.2 by direct transitions. With only the radiative loss of a perfect absorber with that gap, a film's efficiency would be 29.0%. That is as uncertain as the absorption near the edge.", "The shift exceeds the gap that it corrects, so the strength of the absorption near the edge is uncertain. r²SCAN+rVV10 misplaces the f levels of Ce, so the transitions from or to them are unreliable.", "Spin–orbit coupling, which is left out, narrows the band gap by 0.09 eV, and may move the onsets by as much.", "The remaining notes are on the crystal's structure and ground state.", "Its Ce comes out tetravalent, with no moment, which is doubtful in a compound without N, O, F or Cl: in our tests Ce was trivalent in all 30 such compounds that had a gap and a measured structure, though most of their formulas ask for that. So the real crystal, if it exists, may have moments on Ce, and then a narrower gap or none, whatever the method's usual error."]}, "run_times": {"this_property": ["HSE06 single point with band energies (18 atoms, 32 k-points, bands at 3 k-points): 2.6 min on 16 vCPUs (Intel Xeon).", "r²SCAN+rVV10 single point with independent-particle optics (18 atoms, 75 k-points, 211 bands, k·p interpolation between the k-points): 2.9 min on 4 vCPUs (Intel Xeon).", "r²SCAN+rVV10 single point with independent-particle optics (18 atoms, 75 k-points, 1 k-point for the optics, 71 empty bands): 1.8 min on 4 vCPUs (Intel Xeon).", "Together these used 61 vCPU-minutes."]}}